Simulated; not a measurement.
{"fragment": "Nb(CH3)3Cl2", "formula": "NbC3H9Cl2", "face": "NbSi₂(10-12)", "about": "Part of a network of reactions for the thermal atomic layer deposition of NbSi2 on itself. The slab was cut from the crystal at rev-vdW-DF2's lattice (a = 4.810, c = 6.607 Å), and is 7.6 Å thick, with its lowest 52% of atoms held and Si outermost. In rev-vdW-DF2 it had the lowest surface energy, by only 1 to 3%, of 24 endings of 6 low-index faces that aren't polar, each in its smallest cell, at chemical potentials midway between those of the film's equilibria with its two neighbouring solids. In rev-vdW-DF2's tests of this slab with Cl, CO and an adatom, a finer k-mesh than the energies' moved an energy of adsorption by up to 0.006 eV (0.5%), a wider cell (where the site was the same) by 0.01 eV (1.0%), and more held layers by 0.03 eV (2.5%), where the percentages are of those energies' mean size.", "method": "Plane-wave PAW DFT. rev-vdW-DF2 made the structures and vibrations, from starts that learned potentials proposed, and r²SCAN+rVV10, optB88-vdW and RPBE are single points on those structures. optB88-vdW is close kin to rev-vdW-DF2, so their agreement shows little, and RPBE has no dispersion, so it binds large fragments too weakly. A star marks what is adsorbed. Each fragment is alone in its cell on a clean face, where a film that grows is crowded and rough. Energies are electronic, with no zero-point energy unless they say so. The slab is Nb27Si60, with its lowest 45 atoms held, in a cell of 1.53 nm² by 27.5 Å, with a dipole correction. Its k-mesh is 2×2 shifted for structures and 3×3 shifted for energies, which are extrapolated from a Gaussian smearing of 0.2 eV. Each energy had a search for lower electronic states. rev-vdW-DF2's also tested for a magnet, and the other methods have spin only where it found one. Free molecules and solids were relaxed in rev-vdW-DF2 too, in cells and meshes of their own, and each method has one cutoff for them and the slab. Atoms count as bonded within 1.22 times the sum of their covalent radii plus 0.1 Å, and hollows of different stacking aren't told apart. Wavenumbers are with the slab held still, so by the reduced mass the stretch of a bond to one of its atoms is too low, by up to about half where that atom is much the lighter.", "search": "The learned potential PET-MAD relaxed 112 starts, which were made by bringing the free molecule down onto the face, and as that could put its centre on the slab, 72 more that were docked. It then tried 96 changes to the lowest. Another learned potential relaxed 144 more starts. DFT relaxed 2 of the proposed structures.", "known_errors": ["Against 9 binding energies of H, O and small molecules on Ru, Rh and Ir, derived from measurements, the mean absolute error was 0.33 eV (29% of the mean size) in rev-vdW-DF2, 0.49 (43%) in r²SCAN+rVV10, 0.33 (29%) in optB88-vdW and 0.29 (25%) in RPBE. In rev-vdW-DF2, all of them were too strong. RPBE's error is mostly that of NH₃ and two alkanes, which it binds too weakly or not at all. In rev-vdW-DF2, 7 differences between them of over 0.2 eV (0.61 on average) were 25% off, and 100% had the right sign. So rev-vdW-DF2 missed our pass mark (0.2 eV and 25%, with differences under 50% off and 85% right in sign). Trends between faces are barely tested. No measured case had a halogen, a precursor or a large ligand, or was on Mo or a compound.", "In all 26 whole reactions that were checked against tabulated enthalpies (of metal halides, carbonyls and RuO₄), all four methods put the way from the gaseous precursor to the film too far uphill, by a mean 1.6 to 1.9 eV a molecule (47% to 57% of the mean size). Their spread doesn't show this error, and how it's shared among the steps is unknown.", "A random 75 early fragments were searched again, about three times as hard and from another seed. In rev-vdW-DF2 that found a state over 0.1 eV lower (3% of a mean formation energy) in 6 of them, by at most 0.8 eV. The larger ones among them had had about 50 to 65 starts on PET-MAD, where later ones have 112."], "adsorption_energy_eV": {"reaction": "Nb(CH3)3Cl2(g) → Nb(CH3)3Cl2*", "rev-vdW-DF2": -1.72, "r²SCAN+rVV10": -1.68, "optB88-vdW": -1.56, "RPBE": 0.41, "range": "2.13 eV, 159% of their mean size (0.16 eV without RPBE)", "signs": "differ, but only by RPBE's"}, "formation_energy_eV": {"reaction": "Nb(solid) + 3 CH4(g) + 2 HCl(g) → Nb(CH3)3Cl2* + 2.5 H2(g)", "rev-vdW-DF2": -0.45, "r²SCAN+rVV10": -0.54, "optB88-vdW": -0.56, "RPBE": 1.87, "range": "2.43 eV, 284% of their mean size (0.11 eV without RPBE)", "signs": "differ, but only by RPBE's"}, "desorption": {"about": "Whole, by detailed balance with an ideal gas, assuming that every collision sticks with no barrier, on 15 sites a nm². It may react sooner. The adsorbate's atoms vibrate harmonically on a rigid slab, with imaginary modes and those under 50 cm⁻¹ raised to that, which understates the entropy of what is loosely bound.", "°C": [200, 300, 400], "rev-vdW-DF2_zero_point_change_on_adsorbing_eV": 0.1, "free_energy_of_adsorption_at_10_Pa_eV": {"rev-vdW-DF2": [0.02, 0.37, 0.72], "r²SCAN+rVV10": [0.06, 0.42, 0.77], "optB88-vdW": [0.18, 0.53, 0.88]}, "log10_rate_constant_per_s": {"rev-vdW-DF2": [4.0, 7.0, 9.1], "r²SCAN+rVV10": [4.4, 7.4, 9.4], "optB88-vdW": [5.6, 8.3, 10.2], "range": [1.6, 1.3, 1.1]}, "unbound_at_this_structure_or_too_weakly_bound_for_a_rate_in": ["RPBE"]}, "in_rev-vdW-DF2": {"bonded": "Nb to 3 Nb and 3 Si; C to 1 Si; C to 1 Nb; H to 1 Nb; Cl to 1 Nb (×2)", "bonds_to_the_slab_Å": {"Nb1–Si(s)": [2.53, 2.55, 3.16], "Nb1–Nb(s)": [3.23, 3.32, 3.43], "C6–Si(s)": [1.96], "C10–Nb(s)": [2.58], "H13–Nb(s)": [2.09], "Cl14–Nb(s)": [2.6], "Cl15–Nb(s)": [2.55]}, "own_bonds_Å": {"Nb1–C2": 2.25, "Nb1–C6": 2.67, "Nb1–H9": 2.27, "Nb1–C10": 2.28, "C10–H13": 1.15, "Nb1–Cl14": 2.6, "Nb1–Cl15": 2.5}, "bader_charge_e": -1.12, "bader_charges_e": {"Nb1": 1.52, "C2": -0.36, "C6": -0.69, "C10": -0.48, "Cl14": -0.61, "Cl15": -0.58}, "work_function_eV": {"clean": 4.98, "with_it": 4.86}, "d_band_centre_of_the_bonded_atoms_when_clean_eV": 0.62, "largest_move_of_a_slab_atom_Å": 0.37, "wavenumbers_cm-1": "81 106 113 122 143 180 186 199 206 228 236 244 264 282 290 310 319 412 442 451 467 614 617 692 699 711 738 1155 1231 1240 1289 1362 1386 1394 1399 1412 2390 2848 2921 2948 2960 2998 3011 3021 3030", "poses_and_their_eV_above_it_on_the_structures_mesh": [["Nb to 3 Nb and 3 Si; C to 1 Si; C to 1 Nb; H to 1 Nb; Cl to 1 Nb (×2)", 0.0], ["Nb to 1 Si; Cl to 1 Nb", 1.04]], "structure_Å": "Nb1 0.00 0.00 1.27; C2 -0.11 -0.16 3.50; H3 -1.11 -0.01 3.95; H4 0.18 -1.21 3.69; H5 0.61 0.50 4.00; C6 -2.13 1.57 1.54; H7 -2.08 2.66 1.73; H8 -3.17 1.21 1.56; H9 -1.64 1.08 2.41; C10 0.82 2.10 1.57; H11 1.77 2.08 2.12; H12 0.04 2.47 2.27; H13 0.89 3.04 0.91; Cl14 -2.17 -1.40 1.53; Cl15 2.37 -0.47 1.89; Si(s) 0.26 -0.28 -1.87; Nb(s) -2.10 -1.38 -1.07; Nb(s) 1.06 2.19 -0.99; Nb(s) 2.52 -0.68 -0.64; Si(s) -1.49 1.36 -0.29; Si(s) 0.30 -2.16 -0.01"}, "run_times": ["a search for a fragment's poses with the learned potential PET-MAD (102 atoms): 1,352 s on 16 vCPUs (AMD EPYC).", "relaxations with a learned potential, and not DFT (102 atoms): 24 s on one shared H100.", "rev-vdW-DF2 relaxation of a slab, 3 runs (87 to 102 atoms): 33 to 504 s each on 16 vCPUs (AMD EPYC).", "rev-vdW-DF2 single point on a slab, with a search for lower electronic states, 3 runs (87 to 102 atoms): 26 to 355 s each on 16 vCPUs (AMD EPYC).", "r²SCAN+rVV10 single point on a slab, with a search for lower electronic states, 2 runs (87 to 102 atoms): 167 to 191 s each on 16 vCPUs (AMD EPYC).", "optB88-vdW single point on a slab, with a search for lower electronic states, 2 runs (87 to 102 atoms): 63 to 73 s each on 16 vCPUs (AMD EPYC).", "RPBE single point on a slab, with a search for lower electronic states, 2 runs (87 to 102 atoms): 39 to 49 s each on 16 vCPUs (AMD EPYC).", "rev-vdW-DF2 force constants of an adsorbate by finite differences in the DFT code, 3 runs (102 atoms): 436 to 771 s each on 16 vCPUs (AMD EPYC, Intel Xeon)."]}